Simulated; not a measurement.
{"material": "amorphous Hf₄₆Si₃₉La₁₅ oxide", "nominal_atomic_percent": {"Hf": 15.73, "La": 5.13, "O": 65.81, "Si": 13.33}, "how_its_cells_were_made": "The learned potential PET-MAD-S 1.6 cooled 6 melts of about 100 atoms (starting temperature 4100 to 4500 K) at 91 to 99 K/ps, with its pressure corrected to DFT's, to 45% of their starting temperature, and then to 300 K in a few ps. VASP, in r²SCAN+rVV10 without spin, then relaxed each glass's atoms and volume at 0 K. Springs kept the hot anions from pairing. So fast a quench leaves more disorder than a real glass has, and the composition may really crystallise or unmix.", "cell": "Number 4 of 6. One cell's values scatter about the glass's.", "atoms_in_the_cell": {"Hf": 16, "La": 4, "O": 64, "Si": 13}, "structure": {"method": "A learned potential's quench, last relaxed in r²SCAN+rVV10 by our DFT code.", "cubic_cell_side_angstrom": 10.818, "positions_angstrom": {"Hf": [[7.69, 0.81, 9.72], [1.63, 9.39, 1.5], [3.49, 8.7, 5.09], [5.1, 2.97, 2.61], [4.42, 10.52, 2.4], [10.28, 2.4, 4.19], [7.51, 9.12, 7.93], [9.95, 0.65, 7.24], [10.42, 5.75, 1.81], [9.35, 10.35, 1.9], [4.24, 7.03, 7.83], [10.45, 8.68, 9.57], [3.85, 1.58, 10.54], [3.61, 5.27, 0.69], [9.89, 5.4, 9.47], [8.89, 2.75, 1.22]], "La": [[10.33, 6.51, 5.36], [2.59, 10.69, 7.64], [6.27, 3.67, 8.85], [5.77, 5.44, 4.91]], "O": [[3.83, 3.88, 4.05], [8.75, 2.48, 5.5], [0.37, 10.14, 3.02], [5.8, 1.6, 9.78], [8.03, 5.37, 8.74], [3.39, 2.46, 6.22], [8.99, 7.59, 7.81], [10.41, 0.44, 5.22], [8.75, 9.61, 9.53], [6.47, 3.28, 6.55], [0.34, 2.28, 6.93], [9.2, 6.64, 3.14], [10.28, 4.87, 7.31], [0.86, 7.56, 2.22], [8.03, 0.37, 7.66], [3.62, 3.33, 0.94], [4.46, 4.94, 7.25], [6.32, 9.91, 9.32], [8.18, 2.73, 9.91], [6.62, 3.15, 3.95], [3.93, 1.45, 3.7], [7.09, 9.33, 6.02], [3.13, 6.05, 9.51], [8.18, 0.71, 0.81], [1.41, 5.63, 0.37], [4.59, 10.23, 6.38], [5.51, 5.31, 10.61], [5.14, 9.43, 0.88], [5.24, 5.07, 2.25], [7.01, 3.68, 1.32], [1.92, 10.09, 5.31], [0.36, 3.58, 9.26], [2.11, 7.22, 4.66], [5.25, 9.68, 4.09], [3.0, 9.13, 3.0], [4.62, 8.02, 9.48], [8.16, 8.88, 2.3], [0.62, 6.75, 8.81], [2.82, 0.19, 1.17], [10.68, 9.82, 0.49], [10.07, 1.2, 9.18], [6.63, 7.12, 3.71], [3.19, 6.41, 2.25], [4.66, 7.25, 5.8], [9.89, 7.02, 10.75], [5.19, 1.34, 1.45], [9.31, 1.33, 2.87], [1.74, 8.29, 10.48], [1.99, 4.33, 7.29], [0.23, 9.92, 7.91], [9.75, 3.85, 2.84], [3.83, 2.92, 8.78], [1.47, 2.48, 4.3], [10.42, 8.67, 5.13], [9.56, 4.55, 0.4], [7.42, 6.45, 1.3], [7.99, 5.89, 6.02], [0.89, 5.4, 3.37], [10.77, 2.13, 0.68], [6.45, 7.23, 7.81], [1.87, 1.44, 9.68], [3.86, 10.54, 9.61], [2.9, 8.35, 7.23], [6.56, 0.93, 5.18]], "Si": [[3.45, 3.65, 7.39], [0.42, 9.96, 4.68], [1.73, 6.72, 9.98], [1.9, 6.68, 3.16], [7.78, 7.34, 2.67], [6.44, 5.19, 1.14], [7.85, 6.42, 7.5], [0.4, 2.02, 9.98], [0.53, 3.72, 7.6], [7.12, 2.44, 5.35], [5.93, 10.29, 5.45], [4.97, 9.44, 10.1], [3.06, 2.55, 4.58]]}}, "density": {"method": "The volume that VASP's r²SCAN+rVV10 gave after the learned potential's quench.", "known_error": "It was 4% from the measured density (root mean square) in 45 oxide glasses and dense films.", "g_per_cm3": 6.3}, "thermal_conductivity": {"method": "Calculated by the harmonic theory of Allen and Feldman, in r²SCAN+rVV10 without spin, by our plane-wave PAW DFT code. That relaxed the cell's atoms again at its volume, to 0.003 eV/Å, and found its force constants by perturbation theory, at 500 eV and Γ. They were interpolated to 4×4×4 wavevectors, with the long-ranged forces of the Born charges. A mode's diffusivity sums its couplings to the others by the heat flux, and we gave that sum's delta function a Gaussian's standard deviation of 1.3 meV, which is four spacings of the lower half of the modes. The modes have Bose–Einstein statistics, and the structure is frozen at every temperature. Anharmonicity, the long free paths of sound waves, any electrons' heat and a film's interfaces are left out.", "known_error": "It usually reads low, and it failed its check on films. For about 55 bulk oxide glasses at room temperature, it gave a median 0.8 of the measured value, and 0.65 to 1.1 for eight in ten. About a quarter of those were measured as diffusivities, which we multiplied by our own heat capacities. For 19 oxide and nitride films the median was 0.8 too, but that range was 0.5 to 1.6, and it predicted the changes between one laboratory's films no better than assuming none. In–Zn and In–Ga–Zn oxides read 0.45 to 0.75, and no oxide of Hf or Zr could be checked. Other temperatures are nearly unchecked, and the cold values can be much lower still, as Si₃N₄'s was at 100 K.", "at_300_k_w_per_m_k": 0.618, "along_x_y_and_z_at_300_k_w_per_m_k": [0.606, 0.629, 0.618], "by_temperature_w_per_m_k": {"100 K": 0.323, "150 K": 0.434, "200 K": 0.515, "250 K": 0.574, "300 K": 0.618, "400 K": 0.676, "500 K": 0.71, "600 K": 0.732}}, "dielectric_response": {"method": "Perturbation theory in r²SCAN+rVV10 by our DFT code, on a shifted 2×2×2 mesh, with the ions' part from the harmonic modes at Γ. One soft mode can dominate that part in a cell.", "known_error": "These weren't themselves checked against measurements. In 356 oxide cells both constants were a median 2% above those of a method in VASP, whose static constant erred by about 25% against measured oxides. That one was 1.6 to 1.8 times too high for five of nine films with much La or Zr, and only 0.4 to 0.6 of the four highest measured constants, those of Nb₂O₅, SrTa₂O₆, LaLuO₃ and a bismuth borate.", "electronic_dielectric_constant": 3.47, "static_dielectric_constant": 11.9, "mean_born_charges_e": {"Hf": 4.69, "La": 4.16, "O": -2.12, "Si": 3.4}}, "run_times": ["r²SCAN+rVV10 relaxation, perturbation theory with a field and Allen–Feldman sums in our DFT code (97 atoms): 574 s on 16 vCPUs (AMD EPYC)."]}